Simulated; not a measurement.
{"formula": "GdP", "space_group": "Fm-3m", "property": "orbital make-up of the electronic states", "method": {"name": "r²SCAN, with Löwdin's projections of the states", "program": "our DFT code", "known_error": "In our tests on 61 crystals, our DFT code and VASP agreed within 0.05 eV on a centre and 1 point on a share nine times in ten, but another choice of orbitals often changes a share by 10 to 60% of itself, and typically moves a centre by 0.1 eV, or by 0.3 for an early metal's d and 0.7 for a metal's p."}, "notes": ["Our DFT code projects the states on free atoms' orbitals, made orthogonal by Löwdin's method, and our own script averages over energy, so counts and shares are approximate.", "A shell's centre is the mean energy of the middle 80% of its filled states, over all its element's atoms, and its marks are the means around their 10% and 90% points. Its count includes its share of the bonds, so a formally empty shell has one too.", "r²SCAN puts Gd's filled 4f states about 3 eV too high, and its empty ones too low.", "Energies are from the Fermi level, and states are counted down to −12 eV, or −17 for Gd 5d and P 3p. A shell may have gaps between its marks, so its centre is a mean and needn't be a level. Weight in a distant band can pull a mark far out, and the centre too.", "Densities of states are of both spins, and are converged to about 5%, except beside narrow peaks and in dips. Those at the Fermi level are averaged over about 0.1 eV, so beside a steep edge they take in its tail.", "The rest of the states lies in shells that aren't named, such as most elements' outer s, or in no orbital, as between the atoms. Most metals' empty p shells aren't projected on, so their neighbours' counts and shares take in part of that weight.", "The d shell of Gd is wide enough to take in part of the neighbours' states, so its weight in the filled states and at the Fermi level can be too high.", "These states are calculated without spin–orbit coupling, which would split Gd 4f.", "The remaining notes are on the crystal's structure and ground state.", "r²SCAN can choose the wrong magnetic order in a metal."], "caution": "The crystal's structure or ground state is in some doubt; see the notes after the results.", "structure": {"cell": {"a": 5.744}, "sites": [["Gd", "4a", 0, 0, 0], ["P", "4b", 0.5, 0.5, 0.5]], "relaxed_in": "r²SCAN", "starting_structure": "a calculated one from the Materials Project"}, "values": {"filled_shells": {"Gd 5d": {"electrons_per_atom": 2.0, "centre_eV": null, "lower_mark_eV": null, "upper_mark_eV": -1.2}, "Gd 4f": {"electrons_per_atom": 7.1, "centre_eV": -4.77, "lower_mark_eV": -4.8, "upper_mark_eV": -4.7}, "P 3p": {"electrons_per_atom": 3.9, "centre_eV": -2.01, "lower_mark_eV": -3.3, "upper_mark_eV": -1.0}}, "states_at_the_fermi_level_per_eV_per_atom": 0.075, "mean_states_per_eV_per_atom_in_ranges_from_the_fermi_level": {"−1.5 to 0 eV": 0.48, "−0.3 to 0 eV": 0.078, "0 to 0.3 eV": 0.066, "0 to 1.5 eV": 0.2}, "shares_at_the_fermi_level_percent": {"P 3p": 48, "Gd 5d": 42, "Gd 4f": 7, "the rest": 2}, "states_at_the_fermi_level_per_eV_per_atom_of_its_element": {"Gd 5d": 0.064, "Gd 4f": 0.01, "P 3p": 0.073}}, "ground_state": {"method": "r²SCAN", "program": "our DFT code", "energy_above_hull_meV_per_atom": 0, "magnetic_order": "antiferromagnetic", "kind_of_order_is_decided_in_this_method": false}, "notes_on_the_results": {"notes": ["Part of Gd 5d lies far down, among the s bands, which pull its lower mark down to −9.0 eV, and can pull its centre too, which comes out at −2.76 eV, so neither is given as a value.", "Within 1.5 eV of the Fermi level the density of states, per eV and atom and averaged over about 0.1 eV, is highest (1.06) at the lower end of that range. Within 1.5 eV of the Fermi level it is lowest (0.063) at +0.10 eV.", "The remaining notes are on the crystal's structure and ground state.", "The magnetic order is undecided, since the lowest states are too close to rank with confidence."]}, "run_times": {"this_property": ["Our DFT code, r²SCAN single point with density of states (4 atoms, 10×10×10 k-mesh, 19×19×19 k-mesh for the density of states, spin-polarised): 16 s on 16 vCPUs (AMD EPYC)."]}}